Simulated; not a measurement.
{"formula": "Li5AgSe3", "space_group": "C2/c", "property": "band gap", "method": {"name": "HSE06, without phonons or spin–orbit coupling, but for the values that name the coupling", "program": "dft", "known_error": "In our tests on 80 compounds of Cu or Ag, HSE06 missed the measured gap by 0.35 eV on average, and was usually too narrow."}, "structure": {"cell": {"a": 13.598, "b": 6.074, "c": 8.556, "beta": 108.38}, "sites": [["Li", "4e", 0, 0.2413, 0.25], ["Li", "8f", 0.1631, 0.2569, 0.5868], ["Li", "8f", 0.1655, 0.2464, 0.078], ["Ag", "4e", 0, 0.7263, 0.25], ["Se", "4a", 0, 0, 0], ["Se", "8f", 0.173, 0.4858, 0.3366]], "relaxed_in": "r²SCAN", "starting_structure": "a calculated one from the Alexandria database"}, "values": {"band_gap_eV": 2.82, "gap_type": "direct", "valence_top_at": "Γ", "conduction_bottom_at": "Γ", "least_direct_gap_eV": 2.82, "band_gap_with_spin_orbit_eV": 2.75}, "ground_state": {"method": "r²SCAN", "program": "dft", "energy_above_hull_meV_per_atom": 9, "band_gap_eV": 2.34, "magnetic_order": "none"}, "notes_on_the_results": {"notes": ["The gap with spin–orbit coupling is HSE06's, less the 0.07 eV that the coupling takes from the gap in r²SCAN on this structure."]}, "run_times": {"this_property": ["HSE06 single point with band energies (18 atoms, 30 k-points, bands at 2 k-points): 34 s on 16 vCPUs (Intel Xeon).", "r²SCAN+SOC single point with band energies (18 atoms, 30 k-points, with a search for the band edges over many further k-points): 26 s on 16 vCPUs (Intel Xeon).", "Together these used 16 vCPU-minutes.", "Of these, the runs added for a study of the band edges with spin–orbit coupling (methods run: r²SCAN+SOC) used 6.9 vCPU-minutes.", "A calculation may also rest on runs that weren't added for it."]}}